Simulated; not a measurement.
{"formula": "BaTiO3", "space_group": "P-3m1", "property": "effective masses", "method": {"name": "r²SCAN without spin–orbit coupling or phonons, as the bare bands' conductivity masses, averaged over each edge's carriers at 300 K", "program": "The DFT code and BoltzTraP2 26.3.1", "known_error": "We have no test on bands as narrow as its holes', whose masses depend strongly on the functional, and whose real carriers often hop as small polarons, while in our tests the electrons' masses of 12 semiconductors were 8% off HSE06's."}, "notes": ["A carrier's mass is the harmonic mean over directions.", "The distance to the next band is the least at one k-point, among the states within 0.1 eV of the edge.", "A density-of-states mass gives the effective density of states at 300 K, and can lie under the conductivity mass where a band isn't parabolic.", "The remaining notes are on the crystal's structure and ground state.", "The crystal lies 35 meV per atom above another structure of this formula, a measured one (COD 9016624) in space group R3m.", "The gap in r²SCAN is typically 20 to 30% too narrow, by our tests."], "structure": {"cell": {"a": 5.717, "c": 11.769}, "sites": [["Ba", "1a", 0, 0, 0], ["Ba", "2d", "1/3", "2/3", 0.2137], ["Ba", "2d", "1/3", "2/3", 0.5915], ["Ti", "1b", 0, 0, 0.5], ["Ti", "2c", 0, 0, 0.2771], ["Ti", "2d", "1/3", "2/3", 0.9069], ["O", "3e", 0.5, 0, 0], ["O", "6i", 0.1508, 0.8492, 0.3933], ["O", "6i", 0.168, 0.832, 0.807]], "relaxed_in": "r²SCAN", "starting_structure": "a calculated one from the Alexandria database"}, "values": {"electron_mass_mₑ": 1.1, "electron_masses_by_direction_mₑ": {"in the ab plane": 1.0, "along c": 1.3}, "electron_density_of_states_mass_mₑ": 0.97, "effective_density_of_conduction_states_at_300_K_per_cm3": 2.4e+19, "conduction_bottom_at": "Γ", "distance_to_the_next_conduction_band_eV": 0.08, "hole_mass_mₑ": 4.5, "hole_masses_by_direction_mₑ": {"in the ab plane": 3.2, "along c": 22}, "hole_density_of_states_mass_mₑ": 5.6, "effective_density_of_valence_states_at_300_K_per_cm3": 3.4e+20, "valence_top_at": "A", "distance_to_the_next_valence_band_eV": 0.0}, "measured": ["Measured on BaTiO3 (phase not stated): electron mass 10 m_e (smallest effective mass, slightly oxygen-deficient).", "Measured on BaTiO3 (P4mm): electron mass 6.5 m_e."], "ground_state": {"method": "r²SCAN", "program": "dft", "energy_above_hull_meV_per_atom": 35, "magnetic_order": "none"}, "run_times": {"this_property": ["r²SCAN single point with band energies, 5 runs (25 atoms, 36 k-points): from 7 s (bands at 28 k-points) to 40 s (bands at 320 k-points) on 16 vCPUs (AMD EPYC), summing to 1.9 min.", "BoltzTraP2, band interpolation and Boltzmann transport (25 atoms, 12 bands, 172 irreducible k-points): 9 s on 4 vCPUs (AMD EPYC).", "Together these used 30 vCPU-minutes."]}}